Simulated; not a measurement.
{"formula": "HgP2", "space_group": "P4_32_12", "property": "point defect", "of": {"defect": "O on P's site", "site": ["P", "8b", 0.0181, 0.0192, 0.6257]}, "method": {"name": "r²SCAN supercell at one k-point, searched from several starting structures in PBEsol, corrected for its size, and set against HSE06's band edges", "program": "VASP 6.6.1, with our DFT code for the band edges and the permittivity, and pydefect 0.10.1 for the correction"}, "notes": ["Charges from +1 to −1 were calculated, in a supercell of 96 atoms whose images lie 10.6 Å apart. There, at one mean-value k-point, away from Γ, VASP relaxed twelve defect structures with PBEsol, and then, with r²SCAN, the best at each charge that the defect held. A relaxation stops, often at its first step in the second functional, once it is predicted to gain under 4 meV more in the first or 8 meV in the second, and that gain is counted. One that runs out of steps may have up to 50 meV left. The size correction (after Kumagai and Oba) uses a static permittivity of 15.4 to 15.8 by axis. Of two sites it is on the one that is lowest at a charge of +1, by 0.43 eV in PBEsol. Its other charges were started only there, and on another site its levels may differ.", "O₂ is taken as no richer than at 1000 K and 1 bar, and all else is at 0 K.", "The remaining notes are on the crystal's structure and ground state.", "The gap in r²SCAN is typically 20 to 30% too narrow, by our tests."], "caution": "Some of these results are doubtful; see the notes after them.", "values": {"host_band_gap_eV": 1.82, "stable_charges": [1, 0, -1], "transition_levels": [{"charges": "+1/0", "above_valence_band_eV": 0.93, "below_conduction_band_eV": 0.88}, {"charges": "0/-1", "above_valence_band_eV": 0.94, "below_conduction_band_eV": 0.88}], "formation_energy_with_fermi_level_at_valence_band_top_eV": {"+1": 1.06, "0": 2.0, "-1": 2.94}, "formation_energy_with_fermi_level_in_mid_gap_eV": 1.97, "growth_for_these_energies": {"favours_the_defect": "most", "chemical_potentials_from_elements_at_0_K_eV": {"O": -2.96, "P": -0.01}, "in_equilibrium_with": ["elemental Hg", "solid P₂O₅ from the Materials Project"]}, "unpaired_electrons": {"+1": 0, "0": 1, "-1": 0}, "capture_of_a_carrier": {"charge_before": 0, "captures": "hole", "zero_phonon_line_eV": 0.93, "relaxation_energy_eV": 0.42, "mean_phonon_energy_meV": 16, "huang_rhys_factor": 26.6, "classical_barrier_to_nonradiative_capture_eV": 0.16, "emission_peak_if_radiative_eV": 0.51, "emission_width_at_300_K_eV": 0.35}}, "structure": {"cell": {"a": 5.291, "c": 19.747}, "sites": [["Hg", "8b", 0.1294, 0.3486, 0.2047], ["P", "8b", 0.0181, 0.0192, 0.6257], ["P", "8b", 0.1892, 0.708, 0.4343]], "relaxed_in": "r²SCAN", "starting_structure": "a guess, made by putting other elements into another crystal's structure, and relaxing or resizing it with learned potentials"}, "ground_state": {"method": "r²SCAN", "program": "our DFT code", "energy_above_hull_meV_per_atom": 0, "magnetic_order": "none"}, "notes_on_the_results": {"notes": ["Aligned by the mean electrostatic potential, HSE06's valence-band top lies 0.25 eV below r²SCAN's, and its conduction-band bottom 0.20 eV above r²SCAN's, whose gap is 1.37 eV with the supercell's settings. These values leave out spin–orbit coupling, which hardly changes the ground state's gap. Unless it is said below, a deep level stays put while those edges move, so its depth changes by that edge's shift.", "At a charge of +1, it has 2 P at 1.68 to 1.72 Å, where P had 2 P at 2.17 to 2.21 Å and 2 Hg at 2.61 Å (of which 2 Hg are now 3.33 to 3.43 Å away), and lies 0.5 Å off the site. At a charge of 0, with one unpaired electron and 39% of the atoms' spin on one P, it has 1 P at 1.55 Å and 1 Hg at 2.71 Å, where P had 2 P at 2.17 to 2.21 Å and 2 Hg at 2.61 Å (of which 1 Hg is now 2.91 Å away and 1 P is now 2.86 Å away), and lies 0.6 Å off the site. At a charge of −1, it has 1 P at 1.55 Å and 2 Hg at 2.66 to 2.72 Å, where P had 2 P at 2.17 to 2.21 Å and 2 Hg at 2.61 Å (of which 1 P is now 2.99 Å away), and lies 0.9 Å off the site.", "At a charge of 0 the defect can capture a hole from the valence-band top, which frees 0.93 eV. The atoms then move, by 10.3 amu^½ Å in mass-weighted distance, and give 0.42 eV to phonons, so the emission peaks at 0.51 eV. By the forces that set off that motion, the phonons' mean energy is 16 meV, and so the Huang–Rhys factor is 27. That makes the band 0.19 eV wide at half its height in the cold, and 0.35 eV at 300 K. The two states' parabolas cross 0.16 eV up, which is the classical barrier to capture without light. Any error in HSE06's gap passes into these energies. Stiff modes rule the phonons' mean energy, so the Huang–Rhys factor is a lower bound. In our tests in GaN, this method's emission peaks were 0.15 to 0.9 eV too low.", "The charge 0 is stable by only 0.01 eV, which is within this method's error, so it may not be stable at all. Only the nearest neighbours are listed, so longer bonds may be left out.", "Another form of this crystal is 3 meV per atom lower, so this one may be unstable to a distortion that this supercell can't hold."], "on_the_method": {"known_error": "Twenty donors' levels were 0.15 eV from measured ones on average, but the seven deeper than 0.1 eV were 0.4 off and the worst 1.4; formation energies were 0.5 eV off for Schottky and Frenkel pairs, nearly all in halides, and a like calculation of neutral oxygen vacancies was 0.8 eV off."}}, "run_times": {"this_property": ["Our DFT code, r²SCAN single point (24 atoms, 18 k-points): 10 s on 4 vCPUs (AMD EPYC).", "Our DFT code, HSE06 single point with band energies (24 atoms, 36 k-points, bands at 2 k-points): 2.8 min on 32 vCPUs (Intel Xeon).", "Our DFT code, r²SCAN single point with band energies (24 atoms, 36 k-points, bands at 4 k-points): 19 s on 4 vCPUs (AMD EPYC).", "Our DFT code, r²SCAN DFPT Γ-point phonons, permittivity and Born charges with their ground state (24 atoms, 50 k-points, further k-points of its own for the field's response): 3.1 min on 16 vCPUs (AMD EPYC).", "pydefect, finite-size charge corrections, 13 runs: 2 to 4 s each on 4 vCPUs, summing to 34 s.", "Its runs, timed or not, include those on the perfect crystal, and any on an element, but not those behind its hull of competing phases."]}}